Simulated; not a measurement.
{"formula": "SrBeTh2N4", "space_group": "Cmcm", "property": "refractive index and optical absorption", "method": {"name": "r²SCAN by independent particles, moved to HSE06's gap, without excitons, local fields, phonons or spin–orbit coupling", "program": "dft", "known_error": "In our tests on 54 crystals with direct gaps over 1.2 eV, it missed the refractive index measured below the gap by 3% on average, while Abbe numbers were about a quarter too high, and absorption near the edge was often only half the measured."}, "notes": ["The onsets share the error of HSE06's gap. In our tests on 150 semiconductors to which it gave 1 to 4 eV, HSE06 missed the measured gap by 0.3 eV on average, and was up to about 1 eV too narrow in ionic ones.", "Coordinates of k are in the reciprocal axes of the conventional cell.", "The remaining notes are on the crystal's structure and ground state.", "The gap in r²SCAN is typically 20 to 30% too narrow, by our tests.", "With spin–orbit coupling a gap in r²SCAN is usually too narrow, so it needn't be nearer the real one than the gap without."], "caution": "Some of these results are doubtful; see the notes after them.", "values": {"refractive_index_at_long_wavelengths": 2.49, "electronic_permittivity": 6.2, "refractive_index_at_589_nm": 2.64, "refractive_index_at_589_nm_by_polarisation": {"along a": 2.71, "along b": 2.63, "along c": 2.59}, "birefringence_at_long_wavelengths": 0.07, "birefringence_at_589_nm": 0.12, "abbe_number": null, "onset_of_direct_absorption_at_1_per_μm_eV": 2.71, "onset_above_band_gap_eV": 0.74, "onset_of_direct_absorption_at_10_per_μm_eV": 3.3, "direct_absorption_at_589_nm_per_μm": 0, "efficiency_of_an_ideal_solar_cell_0.5_μm_thick_by_direct_absorption_percent": 6.0}, "structure": {"cell": {"a": 3.695, "b": 12.081, "c": 11.551}, "sites": [["Sr", "4c", 0, 0.0894, 0.25], ["Be", "4c", 0, 0.8015, 0.25], ["Th", "8f", 0, 0.3683, 0.0596], ["N", "4a", 0, 0, 0], ["N", "4c", 0, 0.424, 0.25], ["N", "8f", 0, 0.2542, 0.6214]], "relaxed_in": "r²SCAN", "starting_structure": "a calculated one from the Alexandria database"}, "ground_state": {"method": "r²SCAN", "program": "dft", "energy_above_hull_meV_per_atom": 56, "magnetic_order": "none"}, "notes_on_the_results": {"notes": ["Every transition is moved up by 0.59 eV, which makes the least direct gap 2.42 eV, as in HSE06. The band gap in HSE06 is 1.97 eV, and without phonons nothing is absorbed between the two.", "The transition across r²SCAN's least direct gap, at the zone-boundary point k = (0, 1, 0), is forbidden or nearly so: its Kane energy 2|p|²/m is under 0.01 eV. The first transition at that point whose mean Kane energy is 1 eV or more lies 0.68 eV higher.", "Some polarisation reaches 1 per μm at 2.70 eV, and at 2.90 eV all of them do, a spread of 0.20 eV. By axis, it is first reached at 2.70 eV along a, 2.90 eV along b and 2.84 eV along c.", "Up to 9 eV, the mean ε₂, smoothed by 0.1 eV, has peaks of 7.8 at 4.9 eV and 8.2 at 6.4 eV.", "The mean index rises by 0.1605 from 656 to 486 nm, for an Abbe number of 10.2, which doesn't count, since the crystal absorbs at or near those wavelengths.", "Sunlight (AM1.5G) offers 15.2 mA/cm² above the band gap of 1.97 eV, of which a film 500 nm thick on a mirror, with no reflection at its front, absorbs 4.0 by direct transitions. With only the radiative loss of a perfect absorber with that gap, a film's efficiency would be 6.0%. With so indirect a gap a real film also absorbs with a phonon's help, as silicon does, and could be far more efficient.", "Spin–orbit coupling, which is left out, narrows the least direct gap by 0.24 eV, and may move the onsets by as much. A solar cell's efficiency could be far from this one."]}, "run_times": {"this_property": ["HSE06 single point (16 atoms, 96 k-points): 47 s on 16 vCPUs (Intel Xeon).", "r²SCAN single point with independent-particle optics (16 atoms, 80 k-points, 40-point k-mesh for the optics, 168 bands, k·p interpolation between the k-points): 93 s on 4 vCPUs (Intel Xeon).", "r²SCAN single point with independent-particle optics (16 atoms, 80 k-points, 1 k-point for the optics, 83 empty bands): 32 s on 4 vCPUs (Intel Xeon).", "Together these used 21 vCPU-minutes."]}}